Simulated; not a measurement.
{"formula": "Ca5Ge2As2", "space_group": "Cmce", "property": "Bader charges", "method": {"name": "r²SCAN+rVV10, with Bader's analysis of the density", "program": "our DFT code", "known_error": "In our tests on over 100 crystals, our DFT code's and VASP's mean charges of an element differed by 0.01 e in the median, and by about 0.3 e at most, in perchlorates, where our DFT code's match a calculation with all the electrons."}, "notes": ["A Bader charge is not an oxidation state: in a salt it's usually smaller, and in an alloy it also counts how the atoms share the space.", "Our own script averages the atoms' charges, and gives any maximum of the density on a bond between two like atoms of a non-metal or metalloid to those atoms.", "The remaining notes are on the crystal's structure and ground state.", "r²SCAN+rVV10 can choose the wrong magnetic order, or give one to a crystal that really has none."], "caution": "The crystal's structure or ground state is in some doubt; see the notes after the results.", "values": {"mean_charges_e": {"Ca": 1.38, "Ge": -1.44, "As": -2.02}, "mean_basin_volumes_Å3": {"Ca": 15.0, "Ge": 36.7, "As": 41.7}}, "structure": {"cell": {"a": 15.318, "b": 7.769, "c": 7.788}, "sites": [["Ca", "4a", 0, 0, 0], ["Ca", "16g", 0.1469, 0.1728, 0.3319], ["Ge", "8f", 0, 0.1094, 0.6103], ["As", "8d", 0.1962, 0, 0]], "relaxed_in": "r²SCAN+rVV10", "starting_structure": "a calculated one from the Alexandria database"}, "ground_state": {"method": "r²SCAN+rVV10", "program": "our DFT code", "energy_above_hull_meV_per_atom": 57, "magnetic_order": "antiferromagnetic"}, "notes_on_the_results": {"notes": ["The remaining notes are on the crystal's structure and ground state.", "In r²SCAN+rVV10, a gap as narrow as this crystal's is often half the real one, or less."]}, "run_times": {"this_property": ["Our DFT code, r²SCAN+rVV10 single point with Bader charges (36 atoms, 150 k-points, spin-polarised): 6.7 min on 16 vCPUs (AMD EPYC)."]}}